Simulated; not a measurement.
{"formula": "CuRu3O12", "space_group": "R3c", "property": "magnetic ground state among collinear orders", "method": {"name": "r²SCAN+U (U = 3 eV on Cu)", "program": "dft", "known_error": "It can choose the wrong order, or give one to a crystal that really has none, and on three antiferromagnets of divalent Cu in our tests, r²SCAN with a U made the strongest coupling 1.3 to 1.9 times the measured one. Its competing phases and elements may have used one too. Put on one zero, their energies agreed within 0.13 meV per atom in nine of ten, but about one magnetic run in fifty ended in another state."}, "notes": ["The moments are spins alone, and a site's is that within a sphere whose radius is about 0.4 of its atom's shortest bond.", "A label such as O2 counts that element's sites, in the structure's order."], "caution": "Some of these results are doubtful; see the notes after them.", "structure": {"cell": {"a": 8.625, "c": 27.723}, "sites": [["Cu", "6a", 0, 0, 0], ["Ru", "18b", 0.0219, 0.4065, 0.2537], ["O", "18b", 0.1175, 0.2321, 0.5387], ["O", "18b", 0.1367, 0.3712, 0.8987], ["O", "18b", 0.195, 0.4273, 0.2873], ["O", "18b", 0.2347, 0.4441, 0.6222]], "relaxed_in": "r²SCAN+U (U = 3 eV on Cu)", "starting_structure": "a calculated one from the Alexandria database"}, "values": {"magnetic_order": "ferromagnetic", "kind_of_order_is_decided_in_this_method": false, "net_moment_μB_per_formula_unit": 1.0, "magnetisation_T": 0.039, "site_moments_μB": {"Cu": -0.12, "Ru": 0.15, "O2": 0.04, "O3": 0.05}, "list_of_orders": [{"order": "parallel spins", "energy_meV_per_magnetic_atom": 0}, {"order": "no moments", "energy_meV_per_magnetic_atom": 23}]}, "ground_state": {"method": "r²SCAN+U", "program": "dft", "energy_above_hull_meV_per_atom": 63}, "notes_on_the_results": {"notes": ["By their coarse meshes of k-points, the list's energies can be several meV off.", "The magnetic order is undecided, since a rougher run with opposed spins, which are slight within the atomic spheres, ended near or below parallel spins and wasn't followed up. The values are for the lowest of the other states. The pairs that O bridges at over 140° are Cu–O–Ru at 3.57 Å (140°), all opposed.", "No state is clearly lower than this one, of those found from eight collinear starts. The list's distances and energies, per Cu or Ru atom, are from rougher runs with fewer k-points, on the structure relaxed from parallel spins. With the full k-points, and relaxed only where that promised a gain, the best other state lies 23 meV per Cu or Ru atom higher. One rougher run, whose opposed spins are slight within the atomic spheres, ended 2.0 meV per Cu or Ru atom above parallel spins, and isn't counted among the other states. So their lead may be smaller.", "Where a spin is spread over several atoms, as here, the gap in r²SCAN+U was mostly from a tenth to nearly all of HSE06's in our tests."]}}